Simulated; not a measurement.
{"film": "amorphous In–W oxide (In:W = 5:1)", "defect": "one added H", "series": "Added H atoms in amorphous In–W oxide (In:W = 5:1), from site to site", "method": "Plane-wave PAW DFT in our DFT code, at the one k-point (¼, ¼, ¼) and at the film's own fixed lattice. r²SCAN found the structures, with the middle of a smooth cutoff at 330 eV in the searches and then at 540 eV. HSE06, DD-PBE0 and HISS are single points at those structures, at 510 eV. DD-PBE0 has 1/ε∞ = 0.258 of exact exchange, by the film's calculated ε∞, and HISS is a double range-separated hybrid. An even number of electrons was relaxed without spin, and then tested for a lower magnetic state in r²SCAN, but in the hybrids' single points only at saddles with a narrow gap, and where W has about a fifth or more of r²SCAN's highest filled level. \"HSE06, relaxed\" is no single point, but has each structure converged again in HSE06. At each charge DFT relaxed starting structures about the site, and for a full shell that stayed there a learned potential proposed more. The lowest form at the site was taken, which needn't be the lowest in the cell. Where hops were searched, it then settled, step by step, into any lower minimum that it reaches with its electrons kept, either over less than 0.2 eV or, if that minimum is no hop away, by a way no higher than its lowest hop. Values are for the settled form unless they say otherwise. No search was made for single electrons on one or two W ions, which r²SCAN may not hold. H was searched throughout one sphere, of radius 3.5 Å about an O, so its forms lie at different places. At +1 it's a hydroxyl. At −1 it was searched as H⁻ on metal, and separately as a hydroxyl beside two electrons that metals trap within 4.2 Å of the H, and a level takes the lower of those in each method unless it says otherwise. That second search mostly began by drawing two metals together as the O between them made way, or by making room for a lone pair on any Sn, Sb or Ge. It had no learned potential, hops or settling, so how fast its form arises is unknown, and charge 0 wasn't started from it. A hop moves an O or H by over 1.5 Å to another site, or changes what an H is bonded to. It keeps any trapped electrons at every minimum and saddle on its way, and in r²SCAN has a barrier back of at least 0.15 eV. Its barrier is r²SCAN's highest saddle over the start, with no zero-point energy or correction for images. Where it has several, those within 0.1 eV of that one were tested too, and some lower ones, as where its prefactor is large. Its rate adds the waiting time over any of them that lengthens the wait by a quarter or more in some method. An untested one may still be the slowest. A rate is along that one way, and counts no time in any minimum but the start. A hop's end may fall further. A single hop may be undone, so these aren't the activation energies of diffusion. Climbing-image nudged elastic bands (NEBs) ran towards the likeliest neighbouring minima. A saddle was sought at each hump, and any that converged was relaxed down both sides, until saddles, or NEBs with no hump, joined the two ends, or a few rounds had run. The lowest hops found are given, with each sort of end in turn. Rates are from harmonic transition-state theory with quantum modes and no thermal expansion, times Skodje and Truhlar's tunnelling factor for a parabolic barrier. A prefactor is one saddle's rate divided by exp(−barrier/kT), so it includes the zero-point energy, which the barrier leaves out. Every method's rate has r²SCAN's prefactor, in which any other mode within 15 cm⁻¹ of zero counts as 15. The modes are the whole cell's, at the lower cutoff. Structures and charges are r²SCAN's. A metal counts as bonded to O and to H within 2.65 and 2.45 Å for In and 2.55 and 2.25 Å for W. A bond to O is broken or made if it passes that by 0.15 Å on both sides. Coordinates are in Å from the O, the vacant site, the H or the middle of two H.", "film's_making": "The film is modelled by 6 cubic and periodic cells of 165 atoms, with no surface and no hydrogen of their own. They're fully oxidised (In at +3, W at +6), so no cation dopes them, and they have no carriers. A learned potential cooled each from a melt, at 30 K/ps from 1,900 to 700 K, at no pressure. Its cations began mixed at random, and cells so small can't show whether they would separate. r²SCAN relaxed the cells to zero pressure, though a cube keeps a shear stress, mostly of 1 to 2 GPa, and aged them: it put a vacancy (neutral, and +2) or a proton at each O, or a hydride beside each metal atom, relaxed, undid that and relaxed again, and kept forms that were over 0.04 eV lower with no O–O or metal–metal bond. A wider search can still find lower ones. A sputtered or ALD film isn't made so, and its structure may differ.", "known_errors": "A random sample of defects was repeated, across some tens of amorphous oxides of In or Sn with various other cations. At the same structures, 55 r²SCAN barriers differed in VASP by 0.04 eV (root mean square; 5% of their mean). Against the RPA at the same structures, 227 barriers differed by 14% of their mean in r²SCAN, 8% in HSE06, 7% in DD-PBE0 and 18% in HISS (root mean squares). On average r²SCAN's were 7% lower, and HISS's 7% higher. The following tests are of the same methods in amorphous In–Ga–Zn oxides, and not in this film. At 34 sites r²SCAN's search was repeated with twice the effort and another seed. Of their 50 lowest barriers, 37 stayed within 0.05 eV. The rest moved by a median of 24%, and three several-fold, mostly as the defect began in another form. At the full cutoff and with opposite finite differences, 12 hops' r²SCAN prefactors moved by 0.08 of a decade (root mean square; 20%), but the harmonic approximation itself wasn't tested. Converged again in cells eight times as large, in r²SCAN at the lower cutoff, 61 barriers moved by 0.10 eV (root mean square; 12% of their mean), and most where the defect rearranges the film widely. Nine more had saddles whose filled level lay over r²SCAN's conduction edge or within 0.3 eV of it, and at least four of those ionised. Even with their electrons kept at the defect, the nine fell by 25% on average (17% in HSE06 at those structures), and two by over 75%. ", "lab_check": "Nothing that this method gives for defects in this film has been checked against measurements. Against six measured amorphous oxides with Sn or Mg, HSE06's gaps were on average 31% too narrow, and HISS's and DD-PBE0's 12 and 15% off (root mean squares). What follows is of the same method in oxides of In, Ga and Zn alone. We found no measurement of single hops in a film, or of H⁻'s, so only H⁺'s long-range diffusion was tested. For H⁺ in crystalline In₂O₃, HSE06's diffusivity at 450 °C was 6 times the measured one, within our bar of 30 times, but its activation energy was 44% (0.21 eV) too high, which misses our bar of 25%. In amorphous InGaZnO₄, HSE06's diffusivity (a geometric mean of eight cells) was off from four measured ones by a factor of 12 (from the logarithms' root mean square), within the bar of 30, being about 12 times too low at 100 °C and 19 times too high at 400. Its activation energy was 54% (0.44 eV) over the slope through those four, which misses the bar of 25%, and the other methods' were 46 to 68% over. The search was widened after the first comparison, in which HSE06 had a factor of 14 and 61%. The four are from one study, by way of a later paper's figure, of films rich in H whose ratio we took to be 1:1:1, and don't lie on one line: deuterium's slope up to 200 °C is 0.89 eV, and H's from 300 °C is 1.29. In crystalline ZnO, where we set no bar as measured slopes disagree, HSE06's diffusivity at 300 °C was about 85 times two measured ones, which traps may lower. Models of films' anneals and transistors' drift that were built on like calculations have missed their tests against measurements.", "cell": {"atoms": "In50 W10 O105", "side_Å": 13.17, "film's_density_g/cm³": 6.73}, "site": "cell 5, site 60, an O that was chosen at random, apart from its cell's others", "charges": [{"charge": "+1", "start": {"hydrogen_is": "a hydroxyl", "hydrogen": [{"nearest_O_Å": 1.004, "next_O_Å": 1.63, "between_those_O_Å": 2.63, "nearest_O's_metals": "In at 2.20 Å (6 O), In at 2.21 Å (6 O), In at 2.34 Å (6 O)", "Bader_charge_e": 0.59}]}, "search": "21 relaxations at neighbouring places, 28 NEBs and 31 saddles", "hops": [{"hop": "the proton moves to another O", "saddles_on_the_way": 2, "at_the_highest": "H turns on its O", "H_moves_Å": [2.97], "film's_change": {"furthest_move": "O by 0.49 Å", "bonds_broken": "1 In–O", "bonds_made": "1 In–O"}, "saddle": {"its_unstable_mode_moves_most": "H", "hydrogen": [{"nearest_O_Å": 0.964, "next_O_Å": 2.23, "between_those_O_Å": 3.0, "nearest_O's_metals": "In at 2.14 Å (6 O), In at 2.15 Å (6 O)", "Bader_charge_e": 0.54}], "atoms_within_3.5_Å_of_the_moving_H_xyz": "H 0.00 0.00 0.00; O 0.62 0.66 -0.33; O -2.22 -0.19 0.08; In -1.34 0.96 1.67; In 1.41 -0.52 -1.93; O 1.42 -2.21 -0.56; In 0.02 -2.61 1.07; O -0.60 -0.52 -2.71; In 1.88 1.99 0.78; O 1.48 -1.47 1.97; O 0.49 1.50 2.40; O -1.35 -1.49 2.40; In -2.18 -1.42 -1.75; O -1.45 -2.84 -0.43; O -1.97 2.53 0.40", "imaginary_wavenumber_cm⁻¹": 433}, "end": {"hydrogen_is": "a hydroxyl", "hydrogen": [{"nearest_O_Å": 1.013, "next_O_Å": 1.6, "between_those_O_Å": 2.55, "nearest_O's_metals": "In at 2.11 Å (6 O), In at 2.12 Å (4 O), In at 2.64 Å (7 O)", "Bader_charge_e": 0.61}]}, "end_over_the_start_eV": {"r²SCAN": 0.27, "HSE06": 0.29, "DD-PBE0": 0.3, "HISS": 0.36, "HSE06, relaxed": 0.3}, "barrier_eV": {"r²SCAN": 0.59, "HSE06": 0.56, "DD-PBE0": 0.56, "HISS": 0.52, "HSE06, relaxed": 0.57}, "barrier's_range_across_methods": {"eV": 0.07, "percent_of_their_mean": 13}, "repeats": [{"method": "r²SCAN in VASP 6.6.1, with its usual PAW potentials (In_d, W_sv, O and H), at 600 eV and at the same k-point and structures. Where a filled level lies within 0.5 eV of the conduction edge, the lower of a singlet and a triplet is taken. A charged cell's PBEsol start warns of BRMIX, as it begins from neutral atoms.", "barrier_eV": 0.63}], "zero-point_change_eV": -0.03, "other_saddles_that_slow_it": [{"over_r²SCAN's_highest_eV": {"r²SCAN": -0.25, "HSE06": -0.18, "DD-PBE0": -0.17, "HISS": -0.04}, "imaginary_wavenumber_cm⁻¹": 777, "zero-point_change_eV": -0.14, "prefactor_THz": {"100 °C": 620.0, "250 °C": 240.0, "400 °C": 150.0}}], "rates": {"100 °C": {"prefactor_THz": 69.0, "log10_of_the_rate_per_second": {"r²SCAN": 5.8, "HSE06": 6.2, "DD-PBE0": 6.2, "HISS": 6.8, "HSE06, relaxed": 6.2}, "range_in_decades": 1.0, "H's_rate_over_D's": 1.4}, "250 °C": {"prefactor_THz": 69.0, "log10_of_the_rate_per_second": {"r²SCAN": 8.1, "HSE06": 8.4, "DD-PBE0": 8.4, "HISS": 8.8, "HSE06, relaxed": 8.4}, "range_in_decades": 0.7, "H's_rate_over_D's": 1.3}, "400 °C": {"prefactor_THz": 72.0, "log10_of_the_rate_per_second": {"r²SCAN": 9.4, "HSE06": 9.6, "DD-PBE0": 9.6, "HISS": 9.9, "HSE06, relaxed": 9.6}, "range_in_decades": 0.5, "H's_rate_over_D's": 1.3}}, "notes": ["Its rates, and H's over D's (in r²SCAN), count the other saddle given too, while the barrier and the prefactor beside them are those of r²SCAN's highest alone. A height over it is from single points at both saddles, as the search left them, with spin tested only at a narrow gap. Relaxed HSE06 takes HSE06's."]}, {"hop": "the proton moves to another O", "saddles_on_the_way": 3, "H_moves_Å": [3.83], "film's_change": {"furthest_move": "In by 0.41 Å", "bonds_broken": "1 In–O"}, "saddle": {"its_unstable_mode_moves_most": "H", "hydrogen": [{"nearest_O_Å": 1.181, "next_O_Å": 1.28, "between_those_O_Å": 2.39, "nearest_O's_metals": "In at 2.07 Å (5 O), In at 2.21 Å (6 O), In at 2.24 Å (6 O)", "Bader_charge_e": 0.6}], "atoms_within_3.5_Å_of_the_moving_H_xyz": "H 0.00 0.00 0.00; O 0.42 0.20 -1.09; O -0.07 -0.68 1.09; In 0.71 -1.95 -0.52; O 0.34 2.28 1.04; In 1.30 0.66 2.07; In -1.15 0.03 -2.43; In 0.92 2.35 -1.00; O 2.46 1.18 0.20; O -1.16 -1.94 -1.54; O -2.54 1.09 1.48; In -1.72 -0.59 2.56; O 2.79 -1.46 0.35", "imaginary_wavenumber_cm⁻¹": 911}, "end": {"hydrogen_is": "a hydroxyl", "hydrogen": [{"nearest_O_Å": 0.983, "next_O_Å": 1.66, "between_those_O_Å": 2.63, "nearest_O's_metals": "In at 2.18 Å (5 O), In at 2.21 Å (6 O), In at 2.30 Å (6 O)", "Bader_charge_e": 0.59}]}, "end_over_the_start_eV": {"r²SCAN": 0.55, "HSE06": 0.57, "DD-PBE0": 0.57, "HISS": 0.58, "HSE06, relaxed": 0.57}, "barrier_eV": {"r²SCAN": 1.08, "HSE06": 1.09, "DD-PBE0": 1.1, "HISS": 1.17, "HSE06, relaxed": 1.09}, "barrier's_range_across_methods": {"eV": 0.09, "percent_of_their_mean": 8}, "zero-point_change_eV": -0.13, "other_saddles_that_slow_it": [{"over_r²SCAN's_highest_eV": {"r²SCAN": -0.03, "HSE06": -0.05, "DD-PBE0": -0.06, "HISS": -0.13}, "imaginary_wavenumber_cm⁻¹": 136, "zero-point_change_eV": -0.02, "prefactor_THz": {"100 °C": 21.0, "250 °C": 23.0, "400 °C": 24.0}}], "rates": {"100 °C": {"prefactor_THz": 940.0, "log10_of_the_rate_per_second": {"r²SCAN": -0.8, "HSE06": -0.7, "DD-PBE0": -0.7, "HISS": -1.1, "HSE06, relaxed": -0.6}, "range_in_decades": 0.4, "H's_rate_over_D's": 1.1}, "250 °C": {"prefactor_THz": 390.0, "log10_of_the_rate_per_second": {"r²SCAN": 3.2, "HSE06": 3.3, "DD-PBE0": 3.3, "HISS": 3.0, "HSE06, relaxed": 3.4}, "range_in_decades": 0.3, "H's_rate_over_D's": 1.1}, "400 °C": {"prefactor_THz": 250.0, "log10_of_the_rate_per_second": {"r²SCAN": 5.5, "HSE06": 5.5, "DD-PBE0": 5.5, "HISS": 5.3, "HSE06, relaxed": 5.6}, "range_in_decades": 0.3, "H's_rate_over_D's": 1.1}}, "notes": ["Its rates, and H's over D's (in r²SCAN), count the other saddle given too, while the barrier and the prefactor beside them are those of r²SCAN's highest alone. A height over it is from single points at both saddles, as the search left them, with spin tested only at a narrow gap. Relaxed HSE06 takes HSE06's."]}, {"hop": "the proton moves to another O", "saddles_on_the_way": 3, "at_the_highest": "H turns on its O", "H_moves_Å": [5.04], "film's_change": {"furthest_move": "O by 0.39 Å"}, "saddle": {"its_unstable_mode_moves_most": "H", "hydrogen": [{"nearest_O_Å": 0.96, "next_O_Å": 2.69, "between_those_O_Å": 2.99, "nearest_O's_metals": "In at 2.10 Å (5 O), In at 2.10 Å (5 O)", "Bader_charge_e": 0.51}], "atoms_within_3.5_Å_of_the_moving_H_xyz": "H 0.00 0.00 0.00; O -0.65 0.53 -0.47; In 0.58 -2.01 0.89; In 0.56 2.23 -0.65; In -1.52 -0.78 -1.87; O -0.90 -2.45 -0.63; O 1.99 -1.74 -0.68; O 2.27 1.19 -0.98; O 1.99 -0.82 1.86; O -1.32 -1.64 1.93; In 3.30 -0.34 0.16; O -2.47 1.73 1.62; O -0.05 3.34 0.86", "imaginary_wavenumber_cm⁻¹": 527}, "end": {"hydrogen_is": "a hydroxyl", "hydrogen": [{"nearest_O_Å": 1.004, "next_O_Å": 1.73, "between_those_O_Å": 2.72, "nearest_O's_metals": "In at 2.13 Å (5 O), In at 2.18 Å (5 O), In at 2.44 Å (6 O)", "Bader_charge_e": 0.62}]}, "end_over_the_start_eV": {"r²SCAN": 0.07, "HSE06": 0.12, "DD-PBE0": 0.12, "HISS": 0.18, "HSE06, relaxed": 0.13}, "barrier_eV": {"r²SCAN": 1.23, "HSE06": 1.28, "DD-PBE0": 1.28, "HISS": 1.34, "HSE06, relaxed": 1.27}, "barrier's_range_across_methods": {"eV": 0.11, "percent_of_their_mean": 8}, "zero-point_change_eV": -0.06, "rates": {"100 °C": {"prefactor_THz": 260.0, "log10_of_the_rate_per_second": {"r²SCAN": -2.2, "HSE06": -2.9, "DD-PBE0": -2.9, "HISS": -3.7, "HSE06, relaxed": -2.8}, "range_in_decades": 1.4, "H's_rate_over_D's": 1.5}, "250 °C": {"prefactor_THz": 230.0, "log10_of_the_rate_per_second": {"r²SCAN": 2.5, "HSE06": 2.0, "DD-PBE0": 2.0, "HISS": 1.5, "HSE06, relaxed": 2.1}, "range_in_decades": 1.0, "H's_rate_over_D's": 1.3}, "400 °C": {"prefactor_THz": 240.0, "log10_of_the_rate_per_second": {"r²SCAN": 5.1, "HSE06": 4.8, "DD-PBE0": 4.8, "HISS": 4.3, "HSE06, relaxed": 4.8}, "range_in_decades": 0.8, "H's_rate_over_D's": 1.3}}}]}, {"charge": "−1", "start": {"hydrogen_is": "H on metal", "hydrogen": [{"nearest_O_Å": 2.406, "its_metals": "In at 1.71 Å (4 O)", "Bader_charge_e": -0.3}]}, "search": "63 relaxations at neighbouring places, 21 NEBs and 28 saddles", "ionising": "It can give electrons to the conduction band, as it becomes a hydroxyl. In r²SCAN the lowest such way found has its top 0.44 eV over the start. That is only an upper bound, and has no rate, since the band lies well over its true edge at this k-point. That way is lower than any hop that was found at this charge, so in r²SCAN it would probably ionise first.", "hops": [{"hop": "H moves among the metals", "saddles_on_the_way": 3, "at_the_highest": "a rearrangement on the way", "H_moves_Å": [5.46], "film's_change": {"furthest_move": "O by 1.34 Å", "move_over_0.5_Å": "3 O", "bonds_broken": "2 In–O", "bonds_made": "2 In–O"}, "saddle": {"its_unstable_mode_moves_most": "H", "hydrogen": [{"nearest_O_Å": 2.463, "its_metals": "In at 1.98 Å (5 O)", "Bader_charge_e": -0.47}], "atoms_within_3.5_Å_of_the_moving_H_xyz": "H 0.00 0.00 0.00; In 0.42 -1.68 -0.97; O -0.28 -0.27 -2.43; O 1.02 1.63 1.64; O -1.32 -2.17 0.23; In -2.39 -0.54 0.80; O 2.26 -1.32 0.20; In -0.85 2.40 0.81; O -2.35 1.34 -0.12; In 0.63 1.50 -2.27; O 0.17 2.85 -0.89; In 2.67 0.19 1.54; O -1.76 0.55 2.55; O 1.35 -0.55 3.10", "imaginary_wavenumber_cm⁻¹": 101}, "end": {"hydrogen_is": "H on metal", "hydrogen": [{"nearest_O_Å": 2.426, "its_metals": "In at 1.96 Å (5 O), In at 2.06 Å (6 O)", "Bader_charge_e": -0.46}]}, "end_over_the_start_eV": {"r²SCAN": 0.77, "HSE06": 0.81, "DD-PBE0": 0.81, "HISS": 0.82, "HSE06, relaxed": 0.81}, "barrier_eV": {"r²SCAN": 0.93, "HSE06": 0.99, "DD-PBE0": 0.99, "HISS": 1.04, "HSE06, relaxed": 0.98}, "barrier's_range_across_methods": {"eV": 0.1, "percent_of_their_mean": 10}, "repeats": [{"method": "r²SCAN in VASP 6.6.1, with its usual PAW potentials (In_d, W_sv, O and H), at 600 eV and at the same k-point and structures. Where a filled level lies within 0.5 eV of the conduction edge, the lower of a singlet and a triplet is taken. A charged cell's PBEsol start warns of BRMIX, as it begins from neutral atoms.", "barrier_eV": 0.92}], "zero-point_change_eV": -0.07, "other_saddles_that_slow_it": [{"over_r²SCAN's_highest_eV": {"r²SCAN": -0.18, "HSE06": -0.17, "DD-PBE0": -0.17, "HISS": -0.17}, "imaginary_wavenumber_cm⁻¹": 79, "zero-point_change_eV": -0.05, "prefactor_THz": {"100 °C": 67.0, "250 °C": 51.0, "400 °C": 44.0}}], "rates": {"100 °C": {"prefactor_THz": 430.0, "log10_of_the_rate_per_second": {"r²SCAN": 2.0, "HSE06": 1.3, "DD-PBE0": 1.2, "HISS": 0.6, "HSE06, relaxed": 1.4}, "range_in_decades": 1.4, "H's_rate_over_D's": 1.5}, "250 °C": {"prefactor_THz": 290.0, "log10_of_the_rate_per_second": {"r²SCAN": 5.4, "HSE06": 4.9, "DD-PBE0": 4.9, "HISS": 4.4, "HSE06, relaxed": 5.0}, "range_in_decades": 1.0, "H's_rate_over_D's": 1.3}, "400 °C": {"prefactor_THz": 240.0, "log10_of_the_rate_per_second": {"r²SCAN": 7.3, "HSE06": 6.9, "DD-PBE0": 6.8, "HISS": 6.5, "HSE06, relaxed": 7.0}, "range_in_decades": 0.8, "H's_rate_over_D's": 1.2}}, "notes": ["Its rates, and H's over D's (in r²SCAN), count the other saddle given too, while the barrier and the prefactor beside them are those of r²SCAN's highest alone. A height over it is from single points at both saddles, as the search left them, with spin tested only at a narrow gap. Relaxed HSE06 takes HSE06's."]}, {"hop": "H moves among the metals", "saddles_on_the_way": 1, "H_moves_Å": [3.15], "film's_change": {"furthest_move": "O by 1.44 Å", "move_over_0.5_Å": "4 O, 1 In and 1 W", "bonds_broken": "2 In–O", "bonds_made": "3 In–O"}, "saddle": {"its_unstable_mode_moves_most": "H", "hydrogen": [{"nearest_O_Å": 2.092, "its_metals": "In at 1.91 Å (5 O), In at 2.09 Å (6 O)", "Bader_charge_e": -0.39}], "atoms_within_3.5_Å_of_the_moving_H_xyz": "H 0.00 0.00 0.00; In 0.55 0.92 1.58; In -1.96 -0.35 0.63; O 0.86 0.54 -1.83; O -0.28 -1.17 1.99; O -1.71 -0.56 -1.56; O -1.46 1.62 1.23; O 2.36 -0.25 0.85; In 1.27 -2.08 0.67; O 1.30 -2.16 -1.46; In 2.76 1.25 -0.68; W 1.60 -0.94 -2.75; O 1.99 2.55 0.81", "imaginary_wavenumber_cm⁻¹": 112}, "end": {"hydrogen_is": "H on metal", "hydrogen": [{"nearest_O_Å": 2.06, "its_metals": "In at 1.75 Å (5 O)", "Bader_charge_e": -0.34}]}, "end_over_the_start_eV": {"r²SCAN": 0.89, "HSE06": 0.95, "DD-PBE0": 0.96, "HISS": 1.07}, "barrier_eV": {"r²SCAN": 1.1, "HSE06": 1.13, "DD-PBE0": 1.14, "HISS": 1.25, "HSE06, relaxed": 1.12}, "barrier's_range_across_methods": {"eV": 0.15, "percent_of_their_mean": 13}, "zero-point_change_eV": -0.05, "rates": {"100 °C": {"prefactor_THz": 40.0, "log10_of_the_rate_per_second": {"r²SCAN": -1.2, "HSE06": -1.6, "DD-PBE0": -1.8, "HISS": -3.2, "HSE06, relaxed": -1.6}, "range_in_decades": 2.0, "H's_rate_over_D's": 1.2}, "250 °C": {"prefactor_THz": 33.0, "log10_of_the_rate_per_second": {"r²SCAN": 2.9, "HSE06": 2.7, "DD-PBE0": 2.5, "HISS": 1.5, "HSE06, relaxed": 2.7}, "range_in_decades": 1.4, "H's_rate_over_D's": 1.2}, "400 °C": {"prefactor_THz": 29.0, "log10_of_the_rate_per_second": {"r²SCAN": 5.2, "HSE06": 5.0, "DD-PBE0": 4.9, "HISS": 4.1, "HSE06, relaxed": 5.1}, "range_in_decades": 1.1, "H's_rate_over_D's": 1.1}}, "notes": ["At the end, relaxing in HSE06 led to another structure, with a move of 1.1 Å, so that has no value."]}]}], "note_on_the_runs": "A run of rough relaxations has up to four, with the time of all and the steps of the longest.", "run_times": ["rough r²SCAN relaxations of a search, in our DFT code, 24 runs (166 atoms): 129 to 1,336 s each on 4 vCPUs (AMD EPYC, Intel Xeon).", "rough r²SCAN bands, with their saddles and descents, in our DFT code, 49 runs (166 atoms): 231 to 5,377 s each on 4 vCPUs (AMD EPYC, AMD EPYC 9755, Intel Xeon).", "r²SCAN saddle search and single point, in our DFT code, 6 runs (166 atoms): 670 to 935 s each on 8 vCPUs (Intel Xeon).", "single points in HSE06, DD-PBE0, HISS, with the search for lower states, in our DFT code, 10 runs (166 atoms): 44 to 83 s each on one H100.", "HSE06 saddle search and single point, in our DFT code, 5 runs (166 atoms): 34 to 48 s each on one H100.", "r²SCAN relaxation and single point, in our DFT code, 5 runs (166 atoms): 241 to 906 s each on 8 vCPUs (AMD EPYC, AMD EPYC 9755, Intel Xeon).", "HSE06 relaxation and single point, in our DFT code, 5 runs (166 atoms): 24 to 28 s each on one H100.", "the whole cell's rough r²SCAN force constants, by finite differences, in our DFT code, 10 runs (166 atoms): 170 to 202 s each on one H100.", "single points in r²SCAN, HSE06, DD-PBE0, HISS, with the search for lower states, in our DFT code, 6 runs (166 atoms): 47 to 67 s each on one H100."]}